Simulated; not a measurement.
{"formula": "K3CeU2O9", "space_group": "P3m1", "property": "magnetic ordering temperature, exchange couplings and magnons", "method": {"name": "r²SCAN+U (U = 1 eV on Ce and 1 eV on uranium) fit to collinear orders' energies, with a classical Monte Carlo", "program": "The DFT code and UppASD 6.0.2", "known_error": "Our tests had too few crystals with such spins to give its error."}, "notes": ["These values belong to the calculated collinear order, which may well not be the real one, and another order would have others.", "The couplings are from the energies of collinear orders, with the relaxed crystal held. 6 runs were made, in cells of up to 30 atoms. The k-meshes have 18 to 36 points.", "An element's sites are numbered as they come in the structure.", "The remaining notes are on the crystal's structure and ground state.", "The ground state's moments on uranium are the spins alone, without the orbital moments that spin–orbit coupling brings. The real moments on uranium, and their order, may be quite different, or they may vanish.", "In our tests on UO₂, CeO₂ and CeF₃, the gap in r²SCAN+U was about 1 to 3 eV too narrow (against the measured gaps in Chen and Kaltsoyannis, J. Phys. Chem. C 126, 11426, 2022; Lukens et al., Chemical Science, 2023; and Itoh et al., Journal of Luminescence, 2009).", "With spin–orbit coupling a gap in r²SCAN+U is usually too narrow, so it needn't be nearer the real one than the gap without.", "r²SCAN+U can choose the wrong magnetic order, or give one to a crystal that really has none.", "With a U, an order of the f orbitals can distort a crystal far more than it really does."], "caution": "Some of these results are doubtful; see the notes after them.", "values": {"curie_temperature_K": null}, "structure": {"cell": {"a": 6.112, "c": 7.488}, "sites": [["K", "1a", 0, 0, 0], ["K", "1b", "1/3", "2/3", 0.3345], ["K", "1c", "2/3", "1/3", 0.6614], ["Ce", "1a", 0, 0, 0.4964], ["U", "1b", "1/3", "2/3", 0.8337], ["U", "1c", "2/3", "1/3", 0.1655], ["O", "3d", 0.174, 0.826, 0.6759], ["O", "3d", 0.4965, 0.5035, 0.9956], ["O", "3d", 0.8293, 0.1707, 0.3271]], "relaxed_in": "r²SCAN+U (U = 1 eV on Ce and 1 eV on uranium)", "starting_structure": "a calculated one from the Alexandria database"}, "ground_state": {"method": "r²SCAN+U", "program": "dft", "energy_above_hull_meV_per_atom": 31, "magnetic_order": "ferromagnetic", "kind_of_order_is_decided_in_this_method": false}, "notes_on_the_results": {"notes": ["The fit is too poor for any of the figures below to be given as a value. Such a misfit comes from couplings of more than two spins, from orbitals that are filled differently in different orders, or from longer couplings than could be fitted.", "They are fitted to E = −Σ J e·e over pairs of unit vectors, so a positive J favours parallel spins. There are 2 couplings, out to 7.5 Å, which take in those of longer bonds. Of the couplings, 1 is too small to tell from none, and taken as none. The fit misses the energies by 0.00 meV per spin, where those energies span 0.01 meV per spin. The spins are U2 1.0 μB, by the orders' net moments. Spin–orbit coupling is left out, and the functional describes the f moments of U badly, so what follows may be far from the truth.", "No coupling reaches 0.01 meV, so its spins are as good as free, and there are no values.", "The remaining notes are on the crystal's structure and ground state.", "The crystal's structure is within 0.1 Å of space group P-3m1.", "The crystal's relaxation began in space group P-3m1 with 15 atoms in the primitive cell, and didn't keep that symmetry.", "The magnetic order is undecided, since the lowest states are too close to rank with confidence."]}, "run_times": {"this_property": ["r²SCAN+U single point, 6 runs (30 atoms, spin-polarised): from 25 s (36 k-points) to 88 s (24 k-points) on 16 vCPUs, summing to 5.9 min."]}}